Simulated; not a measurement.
{"formula": "MnSO3", "space_group": "P2_1/c", "property": "electronic permittivity and Born charges", "method": {"name": "HSE06 perturbation theory, with the ions held, on the structure from r²SCAN+U (U = 1.7 eV on Mn), in its magnetic order", "program": "dft", "known_error": "In our tests of HSE06 on 15 magnetic insulators, beside four in which it gave no value or didn't finish, the electronic permittivity was typically 6% from the measured one, and no crystal's mean error was much over 10%, except in two compounds of Eu, whose values were 20 and 51% too high."}, "notes": ["The indices and the reflectance, at normal incidence, hold well below the gap and above the vibrations, and the polarisability is by Clausius and Mossotti's relation. A single permittivity is a mean over directions, and the single index and the reflectance follow from the mean electronic permittivity. The principal indices are listed lowest first, and the birefringence is their spread.", "Tensors have x along a and y in the plane of a and b, and a Born tensor is that of the atom at its site's listed position, with a row for each direction of the field. An element's sites are numbered in the structure's order.", "The structure's stability wasn't tested in HSE06.", "The remaining notes are on the crystal's structure and ground state.", "In our tests on oxides of divalent Mn or Ni, the gap in r²SCAN with a U was mostly too narrow, by up to 1.8 eV.", "r²SCAN+U can choose the wrong magnetic order, or give one to a crystal that really has none."], "values": {"electronic_permittivity": 2.94, "refractive_index": 1.72, "principal_refractive_indices": [1.69, 1.697, 1.758], "birefringence": 0.068, "reflectance_below_the_gap": 0.069, "electronic_polarisability_Å3_per_formula_unit": 6.35, "electronic_permittivity_tensor": [[3.08, 0, 0.05], [0, 2.88, 0], [0.05, 0, 2.86]], "born_charges_e": [{"site": "Mn1", "mean": 2.46, "tensor": [[2.47, -0.31, 0.25], [0.06, 2.57, -0.04], [0.06, -0.09, 2.34]]}, {"site": "Mn2", "mean": 2.43, "tensor": [[2.44, 0.14, -0.08], [0.14, 2.33, 0.18], [0.08, 0.01, 2.51]]}, {"site": "S1", "mean": 2.46, "tensor": [[2.94, 0.06, 0.42], [-0.03, 2.65, 0.47], [0.42, 0.34, 1.78]]}, {"site": "S2", "mean": 2.47, "tensor": [[3.09, -0.45, 0.01], [-0.46, 1.83, 0.55], [0.04, 0.57, 2.5]]}, {"site": "O1", "mean": -1.64, "tensor": [[-1.45, -0.44, 0.24], [-0.47, -2.55, -0.04], [-0.03, -0.46, -0.91]]}, {"site": "O2", "mean": -1.59, "tensor": [[-1.75, -0.33, 0.58], [-0.59, -1.87, 0.56], [0.19, 0.01, -1.16]]}, {"site": "O3", "mean": -1.7, "tensor": [[-2.18, -1.22, -0.41], [-0.61, -1.89, 0.04], [-0.13, 0.28, -1.03]]}, {"site": "O4", "mean": -1.59, "tensor": [[-1.96, 0.66, -0.2], [0.32, -1.12, 0.14], [-0.56, 0.51, -1.69]]}, {"site": "O5", "mean": -1.68, "tensor": [[-2.22, 0.34, -1.22], [0.16, -0.99, -0.26], [-0.54, -0.01, -1.82]]}, {"site": "O6", "mean": -1.63, "tensor": [[-1.38, 0.19, 0.42], [-0.04, -0.97, 0.77], [0.46, 0.18, -2.53]]}]}, "structure": {"cell": {"a": 5.439, "b": 12.251, "c": 8.271, "beta": 100.74}, "sites": [["Mn", "4e", 0.1136, 0.2452, 0.1551], ["Mn", "4e", 0.3308, 0.5784, 0.1167], ["S", "4e", 0.0833, 0.5206, 0.7435], ["S", "4e", 0.4821, 0.6752, 0.5121], ["O", "4e", 0.0276, 0.5955, 0.2602], ["O", "4e", 0.0948, 0.079, 0.6578], ["O", "4e", 0.2683, 0.7396, -0.002], ["O", "4e", 0.2777, 0.2413, 0.9213], ["O", "4e", 0.3308, 0.5166, 0.8686], ["O", "4e", 0.4732, 0.1588, 0.1653]], "relaxed_in": "r²SCAN+U (U = 1.7 eV on Mn)", "starting_structure": "a measured one from the Crystallography Open Database"}, "ground_state": {"method": "r²SCAN+U", "program": "dft", "energy_above_hull_meV_per_atom": 93, "magnetic_order": "antiferromagnetic"}, "run_times": {"this_property": ["HSE06 single point (80 atoms, 4 k-points, spin-polarised): 2.5 min on 16 vCPUs (Intel Xeon).", "HSE06 DFPT permittivity and Born charges with their ground state (80 atoms, 4 k-points, further k-points of its own for the field's response, spin-polarised): 30 min on 32 vCPUs (Intel Xeon).", "Together these used 16 vCPU-hours."]}}